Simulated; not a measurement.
{"formula": "NbNi5", "space_group": "F-43m", "property": "optical response and colour of a metal", "method": {"name": "r²SCAN", "program": "dft", "known_error": "In our tests on 21 metals, its reflectance near 633 nm missed the measured one by 4 percentage points in the median, but by 19 to 28 in copper, TiN and AuAl₂, and in an earlier test by 38 in VN."}, "notes": ["The spectrum is that of independent particles, without local fields or spin–orbit coupling. The free electrons' damping isn't calculated, but taken as 0.1 eV. The transitions between bands are smeared by 0.1 eV, and their lifetimes, which would smooth peaks and dips, are left out.", "A reflectance is a flat surface's at normal incidence, and the colour is that of its mirror reflection in daylight. They and ε are means over polarisations. The film is free-standing and has that mean ε, and the sunlight is AM1.5G. The sphere is far smaller than the wavelength, and a value for a range is a mean over photon energy. The dip is the lowest clear local minimum from 390 to 750 nm, and its place is only rough.", "These are the figures of the magnetic order that is given, and can change much with that order. The plasma energy and colour can be far off if the moments are false.", "The lowest plasmon is taken as the first energy at which ε₁ rises through zero with an ε₂ under 2, or under 5 if that zero is sharp. The strongest peak of energy loss can lie far higher. Over 8 eV ε₁ often grazes zero, so the plasmon can be many eV wide, and another zero could have counted. Its energy hasn't been tested against measurement."], "caution": "The crystal's structure or ground state is in some doubt; see the notes after the results.", "values": {"unscreened_plasma_energy_of_free_electrons_eV": 3.1, "lowest_plasmon_eV": 9.68, "interband_onset_eV": null, "reflectance_percent": {"450 nm": 61, "550 nm": 59, "633 nm": 63, "650 nm": 65}, "permittivity_at_633_nm": {"ε1": -7.5, "ε2": 24}, "dip_in_reflectance": {"wavelength_nm": 580, "reflectance_percent": 57}, "interband_ε2": {"0.5 eV": 80, "0.75 eV": 104, "1 eV": 80, "1.25 eV": 56, "1.5 eV": 47, "2 eV": 23, "3 eV": 19, "5 eV": 8.7}, "plasmonic_quality_−ε1/ε2_at_633_nm": 0.32, "colour_CIELAB": {"L*": 82, "a*": 0, "b*": -2, "C*": 2}, "sunlight_absorbed_by_an_opaque_piece_percent": 33, "daylight_through_a_10_nm_film_percent": 16, "absorption_of_a_small_sphere_in_water_um2_per_um3": {"400 to 700 nm": 11, "700 to 1350 nm": 2.8}, "mean_interband_ε2_from_800_to_2500_nm": 76}, "structure": {"cell": {"a": 6.532}, "sites": [["Nb", "4a", 0, 0, 0], ["Ni", "4c", 0.25, 0.25, 0.25], ["Ni", "16e", 0.6243, 0.6243, 0.6243]], "relaxed_in": "r²SCAN", "starting_structure": "a calculated one from the Alexandria database"}, "ground_state": {"method": "r²SCAN", "program": "dft", "energy_above_hull_meV_per_atom": 11, "magnetic_order": "ferromagnetic", "kind_of_order_is_decided_in_this_method": false}, "notes_on_the_results": {"notes": ["The mean ε₁ first rises through zero at 0.32 eV, but with an ε₂ of 85 that is too damped to count as a plasmon. The lowest zero that is sharp, or has little loss, is the plasmon at 9.68 eV.", "Up to 8 eV, the mean ε₂ of the transitions between bands has local peaks of 105 at 0.7 eV and 3.3 at 7.3 eV. It is already over 1 at 0.3 eV, the lowest energy that is looked at, so no onset is given. A clear window, in which it stays under 1 just above the plasmon, is looked for only where the plasmon lies under 5 eV.", "The absorption of a small sphere of it in water has no strong, clear peak between 0.5 and 5 eV, but rises to 57 μm² per μm³ by 5 eV. The sphere's plasmon needs ε₁ near −3.5 and a small ε₂.", "The remaining notes are on the crystal's structure and ground state.", "The magnetic order is undecided, since the lowest states are too close to rank with confidence. DFT often gives a metal weak moments that the real one lacks, so this one's may not be real."]}, "run_times": {"this_property": ["r²SCAN single point with independent-particle optics (6 atoms, 11×11×11 k-mesh, 54 empty bands, spin-polarised): 4.1 min on 4 vCPUs (AMD EPYC)."]}}